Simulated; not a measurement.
{"formula": "MnCr2SnO6", "space_group": "R3", "property": "spontaneous polarisation and its reversal", "method": {"name": "r²SCAN+U (U = 1.7 eV on Mn and 1 eV on Cr), by the Berry phase along a path from a relaxed non-polar structure, at 0 K", "program": "The DFT code, with our own scripts for that structure, the path, the branch and the barrier", "known_error": "In our tests on 22 ferroelectric phases, the polarisation at 0 K was typically 28% from the one measured at finite temperature and usually too high, by half or more in all five with barriers under 5 meV per atom. At worst it was 6.6 times the measured one in SrBi₂Ta₂O₉ and 3.5 times in Sn₂P₂S₆, or 1.9 and 2.3 times other published values, which we took up only after seeing those misses. No measurement tests the barrier or the field."}, "notes": ["The polarisation is the change from the reference, a non-polar structure halfway to the reversed crystal, on the one branch that the Berry phase follows over 6 points of a path from there to the crystal, which are interpolated and not relaxed. It is the charge that this route carries, and one that moves other atoms, or turns whole molecules, can give another size or the opposite sign.", "The reference was relaxed with its symmetry held, and is given with its own axes, origin and order of sites.", "The shifts of the crystal's sites run from the reference to the crystal, and are measured from the mean of the O atoms.", "The reference is the top of the path. Another route could be easier.", "The ideal field comes from the path's steepest slope of the energy against the polarisation, with the whole crystal turning over at once. Real crystals switch at far lower fields, by moving the walls between domains, if they don't break down first.", "Of four far references that were found, DFT was given only the two that a learned potential, PET-OMat, chose after relaxing each itself. No value here is the potential's.", "References were sought only in the crystal's primitive cell. An antipolar order that needs a larger cell wasn't tried, and could lie far lower, even below the crystal.", "Where a cation has a lone pair, as Pb, Bi and Sn can, r²SCAN can greatly overstate the polar distortion, as it did in PbTiO₃ and Sn₂P₂S₆.", "The values leave out spin–orbit coupling.", "The remaining notes are on the crystal's structure and ground state.", "In our tests on oxides, the gap in r²SCAN with a U missed measured ones by 0.5 eV on average, and was about as often too wide as too narrow.", "r²SCAN+U can choose the wrong magnetic order, or give one to a crystal that really has none."], "caution": "Some of these results are doubtful; see the notes after them.", "values": {"spontaneous_polarisation_μC_per_cm2": 84.6, "switching_barrier_upper_bound_meV_per_atom": 130, "polar_well_depth_upper_bound_meV_per_atom": 130, "ideal_switching_field_upper_bound_MV_per_cm": 36.4, "its_components_along_the_axes_μC_per_cm2": {"c": 84.6}, "quanta_between_branches_μC_per_cm2": {"c": 207}, "shifts_along_the_polarisation_Å": {"Mn": 0.66, "Cr1": 0.11, "Cr2": 0.22, "Sn": 0.8, "O1": 0.02, "O2": -0.02}, "reference_band_gap_eV": 0.99, "reference_energy_above_the_crystal_meV_per_atom": 130, "reference_structure": {"space_group": "R32", "cell": {"a": 5.287, "c": 13.054}, "sites": [["Mn", "3a", 0, 0, 0], ["Cr", "6c", 0, 0, 0.2534], ["Sn", "3b", 0, 0, 0.5], ["O", "9d", 0.6156, 0, 0], ["O", "9e", 0.3731, 0, 0.5]]}}, "structure": {"cell": {"a": 5.184, "c": 13.836}, "sites": [["Mn", "3a", 0, 0, 0], ["Cr", "3a", 0, 0, 0.2136], ["Cr", "3a", 0, 0, 0.7147], ["Sn", "3a", 0, 0, 0.5099], ["O", "9b", 0.0369, 0.3497, 0.7872], ["O", "9b", 0.0584, 0.7022, 0.2837]], "relaxed_in": "r²SCAN+U (U = 1.7 eV on Mn and 1 eV on Cr)", "starting_structure": "a calculated one from the Alexandria database"}, "ground_state": {"method": "r²SCAN+U", "program": "dft", "energy_above_hull_meV_per_atom": 81, "magnetic_order": "ferrimagnetic"}, "notes_on_the_results": {"notes": ["The path has a gap at every point that was calculated.", "The search went on to far references, which take a large shear, or a shift of over 1.2 Å for some atom or 0.56 Å as a root mean square. Their paths' values are printed only for comparison, since a real crystal may well not switch by so long a route.", "A far one, in space group P-1, lies 334 meV per atom above the crystal. Its unrelaxed path's barrier is 448 meV per atom, and it carries 84.6 μC/cm².", "A far one, in space group P-1, lies 334 meV per atom above the crystal. Its unrelaxed path's barrier is 499 meV per atom, and it carries 84.6 μC/cm²."]}, "run_times": {"this_property": ["r²SCAN+U relaxation (10 atoms, 108 k-points, spin-polarised, 7 steps): 20 s on 4 vCPUs (AMD EPYC).", "r²SCAN+U relaxation, 7 runs (10 atoms, spin-polarised): from 6 s (98 k-points, 2 steps) to 24 s (108 k-points, 11 steps) on 16 vCPUs (AMD EPYC), summing to 1.8 min.", "r²SCAN+U single point, 2 runs (10 atoms, 7×7×7 k-mesh, spin-polarised): 21 s each on 4 vCPUs (AMD EPYC).", "r²SCAN+U single point, 2 runs (10 atoms, 392 k-points, spin-polarised): 20 to 21 s each on 16 vCPUs (AMD EPYC).", "r²SCAN+U single point with band energies, 7 runs (10 atoms, spin-polarised): from 12 s (7×7×7 k-mesh, bands at 66 k-points) to 32 s (392 k-points, bands at 603 k-points) on 16 vCPUs (AMD EPYC), summing to 2.6 min.", "r²SCAN+U single point with band energies (10 atoms, 7×7×7 k-mesh, bands at 8 k-points, spin-polarised): 20 s on 4 vCPUs (AMD EPYC).", "r²SCAN+U single point with Berry-phase polarisation, 6 runs (10 atoms, 7×7×7 k-mesh, spin-polarised): 24 to 33 s each on 4 vCPUs (AMD EPYC), summing to 2.9 min.", "r²SCAN+U single point with Berry-phase polarisation, 37 runs (10 atoms, 7×7×7 k-mesh, spin-polarised): 19 to 31 s each on 16 vCPUs (AMD EPYC), summing to 15 min.", "The learned potential PET-OMat, screening of polarisation-switching paths (10 atoms, 4 paths): 14 s on 4 vCPUs (Intel Xeon).", "Together these used 5.7 vCPU-hours."]}}